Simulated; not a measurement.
{"material": "Na(110) on NbB(111) (CrB structure)", "family": "metal films on borides", "design": {"metal": "Na(110)", "substrate": "NbB(111)"}, "interface": "Na(110) on NbB(111) (CrB structure)", "metal_structure": "bcc", "model": "A clean film on a clean face, at 0 K. It is strained to a common cell with at least six of its atoms to a layer, and never to a smaller one or a multiple of that, even where the two lattices match, so it usually meets the face at many different sites. The work of adhesion is the work to part them, or twice the metal's surface energy if that is less. The contact angle follows from it by the Young–Dupré equation.", "method": "r²SCAN+rVV10 with PAW at 450 eV, in the DFT code. The learned potential PET-MAD searched for the face's reconstruction and the film's placing, and DFT relaxed the lowest that it found, with the ceramic's lower half held and the film's outer layers rigid. There is no dipole correction. Each material's crystal and surface energy, and an insulator's band edges, were calculated once beforehand, and aren't among this design's timed runs.", "check_against_measurements": {"summary": "The work of adhesion was compared with published wetting, mostly read at second hand (Samsonov 1973, Passerone 2006 and 2007, and others). Nearly all is of liquid drops, whose works were divided by 0.78, the median ratio of the liquids' measured tensions to the calculated surface energies. On 18 pairs, changes were 1.21 J/m² off, against 1.36 for predicting none. All 18 were calculated to wet fully, though 13 were measured at over 90°, perhaps on oxidised faces. Each value is then twice the metal's surface energy, whatever the substrate. With one disputed pair, Cu on TiB₂, the method is no better than predicting no change. The height is unchecked. Those pairs are all on TiB₂, ZrB₂ and HfB₂, so the other borides are unchecked, as are films of Sb, Bi and compounds.", "properties": {"work of adhesion": {"bar": "missed, with an error in a change of 1.21 J/m² where at most 0.45 was allowed, and 55% of signs right where 80% were needed", "least_change_taken_as_resolved": "1.3 J/m²"}}}, "caution": "Some of these results are doubtful; see the notes after them.", "work_of_adhesion_J_per_m2": 0.53, "work_to_part_J_per_m2": 1.3, "work_to_part_before_sides_relax_J_per_m2": 1.4, "work_to_part_by_PET_MAD_J_per_m2": 1.22, "given_back_as_sides_relax_J_per_m2": {"film": 0.09, "ceramic": 0.01}, "contact_angle_degrees": 0, "metal_surface_energy_J_per_m2": 0.26, "ceramic_surface_energy_mean_of_both_faces_J_per_m2": 3.44, "first_layer_above_highest_ceramic_atom_angstrom": 2.35, "first_layer_to_nearest_ceramic_atom": {"Na–B": {"least_angstrom": 2.54, "mean_angstrom": 2.8, "film_atoms": 10, "film_atoms_near_the_least": 6, "near_means_within_angstrom": 0.35}, "Na–Nb": {"least_angstrom": 3.16, "mean_angstrom": 3.31, "film_atoms": 10, "film_atoms_near_the_least": 10, "near_means_within_angstrom": 0.35}}, "in_the_top_angstrom_of_a_cell_of_the_bare_face": "2 B and 2 Nb", "area_angstrom2": 123.6, "film_principal_strains": [0.0152, -0.0282], "angle_as_laid_between_film_shortest_in_plane_bond_and_face_shortest_repeat_degrees": 29.6, "k_mesh": [3, 2, 1], "crystals": ["NbB is indexed in Cmcm, with a = 3.293 Å, b = 8.729 Å, c = 3.163 Å, as DFT relaxed it. It started from the Crystallography Open Database's entry 1511254, which PET-MAD relaxed first."], "structure_relaxed_by_PET_MAD": {"cell_angstrom": [[-8.168, 4.416, 0.0], [-3.487, -13.247, 0.0], [0.0, 0.0, 29.793]], "elements": ["B", "B", "B", "B", "B", "B", "Nb", "Nb", "Nb", "Nb", "Nb", "Nb", "Nb", "Nb", "Nb", "Nb", "Nb", "Nb", "B", "B", "B", "B", "B", "B", "B", "B", "B", "B", "B", "B", "Nb", "Nb", "Nb", "Nb", "Nb", "Nb", "Nb", "Nb", "Nb", "Nb", "Nb", "Nb", "B", "B", "B", "B", "B", "B", "B", "B", "B", "B", "B", "B", "Nb", "Nb", "Nb", "Nb", "Nb", "Nb", "Nb", "Nb", "Nb", "Nb", "Nb", "Nb", "B", "B", "B", "B", "B", "B", "B", "B", "B", "B", "B", "B", "Nb", "Nb", "Nb", "Nb", "Nb", "Nb", "Nb", "Nb", "Nb", "Nb", "Nb", "Nb", "B", "B", "B", "B", "B", "B", "Na", "Na", "Na", "Na", "Na", "Na", "Na", "Na", "Na", "Na", "Na", "Na", "Na", "Na", "Na", "Na", "Na", "Na", "Na", "Na", "Na", "Na", "Na", "Na", "Na", "Na", "Na", "Na", "Na", "Na", "Na", "Na", "Na", "Na", "Na", "Na", "Na", "Na", "Na", "Na"], "positions_angstrom": [[-5.752, -4.894, 5.5], [-10.417, -4.894, 5.5], [-4.59, -0.478, 5.5], [-9.255, -0.478, 5.5], [-6.915, -9.309, 5.5], [-8.093, 3.938, 5.5], [-2.317, -6.939, 5.596], [-6.982, -6.939, 5.596], [-1.155, -2.523, 5.596], [-5.82, -2.523, 5.596], [-3.479, -11.354, 5.596], [-4.657, 1.892, 5.596], [-4.621, -8.679, 6.088], [-9.286, -8.679, 6.088], [-3.458, -4.263, 6.088], [-8.124, -4.263, 6.088], [-2.296, 0.152, 6.088], [-6.961, 0.152, 6.088], [-4.763, -6.29, 6.096], [-9.428, -6.29, 6.096], [-3.6, -1.874, 6.096], [-8.265, -1.874, 6.096], [-5.925, -10.705, 6.096], [-7.103, 2.542, 6.096], [-5.732, -7.179, 7.583], [-10.397, -7.179, 7.583], [-4.57, -2.763, 7.583], [-9.235, -2.763, 7.583], [-3.408, 1.652, 7.583], [-8.073, 1.652, 7.583], [-5.852, -4.783, 7.799], [-10.517, -4.783, 7.799], [-4.69, -0.367, 7.799], [-9.355, -0.367, 7.799], [-7.014, -9.198, 7.799], [-8.192, 4.048, 7.799], [-3.477, -6.543, 8.24], [-8.142, -6.543, 8.24], [-2.315, -2.128, 8.24], [-6.98, -2.128, 8.24], [-4.639, -10.959, 8.24], [-5.818, 2.288, 8.24], [-4.768, -8.564, 8.431], [-9.433, -8.564, 8.431], [-3.606, -4.148, 8.431], [-8.271, -4.148, 8.431], [-2.444, 0.267, 8.431], [-7.109, 0.267, 8.431], [-4.55, -5.05, 9.841], [-9.213, -5.05, 9.831], [-3.385, -0.634, 9.832], [-8.052, -0.632, 9.838], [-5.712, -9.463, 9.839], [-10.377, -9.465, 9.838], [-5.848, -7.065, 10.042], [-10.512, -7.065, 10.037], [-4.683, -2.65, 10.038], [-9.35, -2.648, 10.034], [-3.522, 1.768, 10.032], [-8.189, 1.766, 10.041], [-3.461, -8.834, 10.428], [-8.127, -8.829, 10.433], [-2.299, -4.413, 10.439], [-6.964, -4.415, 10.448], [-1.137, 0.001, 10.447], [-5.801, -0.002, 10.427], [-3.596, -6.436, 10.663], [-8.26, -6.434, 10.664], [-2.429, -2.019, 10.667], [-7.101, -2.021, 10.664], [-4.758, -10.852, 10.665], [-5.936, 2.395, 10.657], [-4.527, -7.352, 12.17], [-9.2, -7.325, 12.166], [-3.369, -2.911, 12.172], [-8.032, -2.918, 12.149], [-5.694, -11.753, 12.147], [-6.867, 1.48, 12.163], [-4.67, -4.956, 12.212], [-9.34, -4.942, 12.183], [-3.515, -0.53, 12.189], [-8.181, -0.538, 12.211], [-5.842, -9.374, 12.211], [-10.498, -9.373, 12.203], [-2.317, -6.69, 12.633], [-6.978, -6.695, 12.65], [-1.147, -2.276, 12.657], [-5.817, -2.277, 12.63], [-3.482, -11.106, 12.64], [-4.663, 2.149, 12.623], [-3.508, -8.744, 12.731], [-8.215, -8.722, 12.744], [-2.382, -4.306, 12.754], [-7.043, -4.312, 12.792], [-1.216, 0.103, 12.787], [-5.851, 0.086, 12.733], [-5.765, -5.06, 15.272], [-9.464, -5.974, 15.088], [-7.843, -8.956, 15.293], [-5.961, -11.874, 14.878], [-12.525, -3.731, 15.017], [-11.424, -9.161, 15.232], [-10.134, -12.386, 15.02], [-11.534, -16.02, 14.913], [-15.328, -10.818, 15.036], [-10.228, -0.3, 15.306], [-3.869, -4.183, 18.407], [-7.424, -3.827, 18.395], [-6.473, -7.284, 18.279], [-5.48, -10.764, 18.255], [-10.911, -3.254, 18.176], [-10.147, -7.011, 18.359], [-9.203, -10.474, 18.319], [-8.25, -13.887, 18.238], [-12.91, -10.129, 18.258], [-11.802, -13.564, 18.337], [-5.161, -5.773, 21.316], [-8.777, -5.332, 21.316], [-7.841, -8.864, 21.316], [-6.904, -12.396, 21.316], [-12.392, -4.89, 21.316], [-11.456, -8.422, 21.316], [-10.52, -11.955, 21.316], [-9.584, -15.487, 21.316], [-14.136, -11.513, 21.316], [-9.713, -1.799, 21.316], [-3.821, -4.228, 24.293], [-7.437, -3.786, 24.293], [-6.501, -7.319, 24.293], [-5.565, -10.851, 24.293], [-11.053, -3.344, 24.293], [-10.116, -6.877, 24.293], [-9.18, -10.41, 24.293], [-8.244, -13.942, 24.293], [-12.796, -9.968, 24.293], [-11.86, -13.5, 24.293]]}, "structure_relaxed_by_DFT": {"cell_angstrom": [[-8.168, 4.416, 0.0], [-3.487, -13.247, 0.0], [0.0, 0.0, 29.793]], "elements": ["B", "B", "B", "B", "B", "B", "Nb", "Nb", "Nb", "Nb", "Nb", "Nb", "Nb", "Nb", "Nb", "Nb", "Nb", "Nb", "B", "B", "B", "B", "B", "B", "B", "B", "B", "B", "B", "B", "Nb", "Nb", "Nb", "Nb", "Nb", "Nb", "Nb", "Nb", "Nb", "Nb", "Nb", "Nb", "B", "B", "B", "B", "B", "B", "B", "B", "B", "B", "B", "B", "Nb", "Nb", "Nb", "Nb", "Nb", "Nb", "Nb", "Nb", "Nb", "Nb", "Nb", "Nb", "B", "B", "B", "B", "B", "B", "B", "B", "B", "B", "B", "B", "Nb", "Nb", "Nb", "Nb", "Nb", "Nb", "Nb", "Nb", "Nb", "Nb", "Nb", "Nb", "B", "B", "B", "B", "B", "B", "Na", "Na", "Na", "Na", "Na", "Na", "Na", "Na", "Na", "Na", "Na", "Na", "Na", "Na", "Na", "Na", "Na", "Na", "Na", "Na", "Na", "Na", "Na", "Na", "Na", "Na", "Na", "Na", "Na", "Na", "Na", "Na", "Na", "Na", "Na", "Na", "Na", "Na", "Na", "Na"], "positions_angstrom": [[-5.752, -4.894, 5.5], [-10.417, -4.894, 5.5], [-4.59, -0.478, 5.5], [-9.255, -0.478, 5.5], [-6.915, -9.309, 5.5], [-8.093, 3.938, 5.5], [-2.317, -6.939, 5.596], [-6.982, -6.939, 5.596], [-1.155, -2.523, 5.596], [-5.82, -2.523, 5.596], [-3.479, -11.354, 5.596], [-4.657, 1.892, 5.596], [-4.621, -8.679, 6.088], [-9.286, -8.679, 6.088], [-3.458, -4.263, 6.088], [-8.124, -4.263, 6.088], [-2.296, 0.152, 6.088], [-6.961, 0.152, 6.088], [-4.763, -6.29, 6.096], [-9.428, -6.29, 6.096], [-3.6, -1.874, 6.096], [-8.265, -1.874, 6.096], [-5.925, -10.705, 6.096], [-7.103, 2.542, 6.096], [-5.732, -7.179, 7.583], [-10.397, -7.179, 7.583], [-4.57, -2.763, 7.583], [-9.235, -2.763, 7.583], [-3.408, 1.652, 7.583], [-8.073, 1.652, 7.583], [-5.852, -4.783, 7.799], [-10.517, -4.783, 7.799], [-4.69, -0.367, 7.799], [-9.355, -0.367, 7.799], [-7.014, -9.198, 7.799], [-8.192, 4.048, 7.799], [-3.477, -6.543, 8.24], [-8.142, -6.543, 8.24], [-2.315, -2.128, 8.24], [-6.98, -2.128, 8.24], [-4.639, -10.959, 8.24], [-5.818, 2.288, 8.24], [-4.768, -8.564, 8.431], [-9.433, -8.564, 8.431], [-3.606, -4.148, 8.431], [-8.271, -4.148, 8.431], [-2.444, 0.267, 8.431], [-7.109, 0.267, 8.431], [-4.556, -5.042, 9.814], [-9.219, -5.042, 9.801], [-3.392, -0.627, 9.802], [-8.06, -0.627, 9.811], [-5.72, -9.458, 9.81], [-10.383, -9.458, 9.809], [-5.853, -7.06, 10.023], [-10.516, -7.058, 10.019], [-4.689, -2.643, 10.021], [-9.356, -2.642, 10.018], [-3.528, 1.773, 10.017], [-8.193, 1.772, 10.023], [-3.479, -8.812, 10.423], [-8.142, -8.808, 10.432], [-2.316, -4.393, 10.438], [-6.979, -4.396, 10.44], [-1.152, 0.02, 10.438], [-5.819, 0.02, 10.423], [-3.596, -6.421, 10.647], [-8.26, -6.42, 10.647], [-2.432, -2.004, 10.65], [-7.102, -2.007, 10.647], [-4.76, -10.838, 10.648], [-5.936, 2.41, 10.642], [-4.573, -7.333, 12.152], [-9.24, -7.311, 12.175], [-3.408, -2.895, 12.172], [-8.069, -2.91, 12.148], [-5.73, -11.743, 12.146], [-6.911, 1.497, 12.154], [-4.694, -4.934, 12.161], [-9.363, -4.926, 12.13], [-3.536, -0.51, 12.134], [-8.205, -0.524, 12.158], [-5.867, -9.356, 12.157], [-10.522, -9.348, 12.148], [-2.352, -6.665, 12.641], [-7.007, -6.667, 12.652], [-1.172, -2.249, 12.652], [-5.843, -2.243, 12.628], [-3.505, -11.075, 12.637], [-4.694, 2.175, 12.635], [-3.548, -8.73, 12.701], [-8.243, -8.705, 12.733], [-2.411, -4.289, 12.744], [-7.072, -4.3, 12.77], [-1.237, 0.115, 12.762], [-5.889, 0.104, 12.706], [-5.693, -4.942, 15.28], [-9.46, -5.984, 15.102], [-7.857, -8.98, 15.315], [-5.928, -11.85, 14.885], [-12.552, -3.757, 15.037], [-11.408, -9.213, 15.236], [-10.139, -12.474, 15.064], [-11.634, -16.075, 14.899], [-15.257, -10.761, 15.02], [-10.21, -0.288, 15.33], [-3.854, -4.195, 18.402], [-7.443, -3.793, 18.36], [-6.498, -7.257, 18.23], [-5.512, -10.817, 18.232], [-10.94, -3.26, 18.148], [-10.154, -6.964, 18.346], [-9.187, -10.486, 18.285], [-8.281, -13.984, 18.175], [-12.882, -10.117, 18.235], [-11.816, -13.548, 18.343], [-5.162, -5.774, 21.3], [-8.777, -5.332, 21.3], [-7.841, -8.865, 21.3], [-6.905, -12.398, 21.3], [-12.393, -4.891, 21.3], [-11.457, -8.424, 21.3], [-10.521, -11.956, 21.3], [-9.585, -15.488, 21.3], [-14.136, -11.514, 21.3], [-9.713, -1.8, 21.3], [-3.822, -4.229, 24.276], [-7.437, -3.787, 24.276], [-6.501, -7.32, 24.276], [-5.565, -10.852, 24.276], [-11.053, -3.346, 24.276], [-10.117, -6.878, 24.276], [-9.181, -10.41, 24.276], [-8.245, -13.943, 24.276], [-12.797, -9.969, 24.276], [-11.86, -13.501, 24.276]]}, "work_of_adhesion_is_capped": "The calculated work to part is larger than the metal's own work of cohesion, so the work of adhesion is the latter. The work to part is the interface's, and a margin of under about 0.1 J/m² doesn't settle which would break first.", "notes_on_the_results": {"warnings": ["The first layer's atoms have moved sideways against one another by 1.1 Å in rms, so that layer has turned or rearranged under the rest of the film, and the results are for that structure. In PET-MAD this placing takes 1.22 J/m² to part, against a median of 1.22 for all 16."]}, "run_times": ["search of a film's placings with PET-MAD (136 atoms): 133 s on 16 vCPUs (AMD EPYC).", "r²SCAN+rVV10 relaxation of a slab, 5 runs (40 to 136 atoms): 15 to 553 s each on 16 vCPUs (AMD EPYC, Intel Xeon)."]}